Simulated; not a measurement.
{"formula": "LiCuO2", "space_group": "C2/m", "property": "spin–orbit splittings at the band edges", "method": {"name": "r²SCAN with spin–orbit coupling", "program": "dft", "known_error": "In our tests on 11 semiconductors with no atom heavier than tellurium, r²SCAN's split-off energies were typically 5% under the measured ones (in Carrier and Wei, arXiv:cond-mat/0403409), while its gaps are usually too narrow, and its spin splittings have had only one test against measurement (Sakano et al., arXiv:1205.3005)."}, "notes": ["The bands, and so the gap, were made self-consistent with spin–orbit coupling, with no atom moved.", "The crystal has an inversion, which with time reversal keeps every level twofold, so no band's spins are split.", "Coordinates of k are in the reciprocal axes of the conventional cell.", "The remaining notes are on the crystal's structure and ground state.", "A real form can lie above another if it is made at high pressure or temperature. DFT can also misrank two forms, as r²SCAN puts rutile above anatase, and hcp Co above bcc.", "In our tests on oxides and fluorides of Cu or Ag that is beyond divalent, the gap in r²SCAN was typically 45 to 65% narrower than HSE06's, which may itself be too wide."], "values": {"r²SCAN_gap_without_the_coupling_eV": 0.74, "r²SCAN_gap_with_the_coupling_eV": 0.74, "valence_top_at": "near k = (0.06, 0, −0.27)", "conduction_bottom_at": "near k = (0.01, 0.3, 0.49)", "valence_spin_splitting_meV": 0, "valence_spin_splitting_coefficient_α_eV_Å": 0, "conduction_spin_splitting_meV": 0, "conduction_spin_splitting_coefficient_α_eV_Å": 0}, "structure": {"cell": {"a": 5.722, "b": 2.693, "c": 5.53, "beta": 119.25}, "sites": [["Li", "2a", 0, 0, 0], ["Cu", "2c", 0, 0, 0.5], ["O", "4i", 0.4238, 0, 0.2493]], "relaxed_in": "r²SCAN", "starting_structure": "a calculated one from the Materials Project"}, "ground_state": {"method": "r²SCAN", "program": "dft", "energy_above_hull_meV_per_atom": 26, "magnetic_order": "none"}, "notes_on_the_results": {"notes": ["Without the coupling, neither edge is a threefold level that lies clear of the other bands, so no split-off energy is given.", "The remaining notes are on the crystal's structure and ground state.", "The crystal lies 26 meV per atom above another structure of this formula, one from OQMD in space group P2_1/c."]}, "run_times": {"this_property": ["r²SCAN+SOC single point with band energies (4 atoms, 400 k-points, with a search for the band edges over many further k-points): 13 s on 4 vCPUs (AMD EPYC)."]}}